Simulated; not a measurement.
{"formula": "ErBiW2O9", "space_group": "Pnma", "property": "relaxed structure and ground state", "method": {"name": "revPBE+D3", "program": "our DFT code", "in_general": "The crystal is relaxed with density functional theory in our DFT code, a plane-wave PAW code, using revPBE+D3, with spin. That is revPBE, a GGA functional, with the D3(BJ) correction for dispersion forces. DFT starts from a learned potential's guess (PET-MAD or PET-OMat) where that lies near the starting structure, and from the starting structure too where the guess goes far. A few collinear magnetic orders are tried wherever a moment survives, and the relaxation keeps the starting symmetry unless such an order lowers it. All this is at 0 K, for perfectly ordered crystals, without zero-point energy, spin–orbit coupling or a Hubbard U.", "caveats": ["Holding 4f in the core can leave false steps in formation energy against La and Lu, which keep it in the valence. We haven't measured them in revPBE+D3. A frozen 4f shell overstates the lanthanides' contraction. In our r²SCAN tests against measured cells, insulators' volumes were typically 2% too large with Pr or Nd and 1 to 2% too small with Dy to Tm, against 0.5% too large with Y, La or Lu.", "Spin–orbit coupling, which is left out, may narrow this gap. In our tests on 266 insulators with bismuth, pooled over methods from PBE and r²SCAN to hybrids and G₀W₀, it took 0.45 eV off the gap in the median, and up to 1.7.", "Our PAW files hold the 4f electrons of Er in the core, as those of a trivalent ion, so its 4f moments and levels are left out unless a method treats that shell by name."]}, "notes": ["Er is calculated as trivalent, with its 4f electrons held in the core, so their moment and levels are left out. Its PAW file is pslibrary's, regenerated by Quantum ESPRESSO 7.5's atomic code with an added f projector that was set by agreement with VASP.", "Holding 4f in the core can leave false steps in formation energy against La and Lu, which keep it in the valence. We haven't measured them in revPBE+D3. A frozen 4f shell overstates the lanthanides' contraction. In our r²SCAN tests against measured cells, insulators' volumes were typically 2% too large with Pr or Nd and 1 to 2% too small with Dy to Tm, against 0.5% too large with Y, La or Lu."], "structure": {"cell": {"a": 32.029, "b": 5.653, "c": 3.954}, "sites": [["Er", "4c", 0.1677, 0.25, 0.2411], ["Bi", "4c", 0.0278, 0.25, 0.7763], ["W", "4c", 0.2936, 0.25, 0.3011], ["W", "4c", 0.42, 0.25, 0.7942], ["O", "4c", 0.2385, 0.25, 0.2332], ["O", "4c", 0.2971, 0.25, 0.7538], ["O", "4c", 0.426, 0.25, 0.2499], ["O", "8d", 0.0293, 0.5193, 0.2429], ["O", "8d", 0.1141, 0.5004, 0.2413], ["O", "8d", 0.1786, 0.0279, 0.737]], "relaxed_in": "revPBE+D3", "starting_structure": "a calculated one from the Materials Project", "before_relaxation": {"space_group": "Pnma", "cell": {"a": 32.713, "b": 5.749, "c": 3.916}, "sites": [["Er", "4c", 0.1672, 0.25, 0.2399], ["Bi", "4c", 0.0267, 0.25, 0.7732], ["W", "4c", 0.2934, 0.25, 0.2684], ["W", "4c", 0.42, 0.25, 0.7629], ["O", "4c", 0.2382, 0.25, 0.2359], ["O", "4c", 0.2977, 0.25, 0.7479], ["O", "4c", 0.4267, 0.25, 0.2486], ["O", "8d", 0.0294, 0.5198, 0.2442], ["O", "8d", 0.1143, 0.5002, 0.2429], ["O", "8d", 0.1787, 0.0309, 0.7379]]}}, "values": {"volume_Å3_per_atom": 13.77, "density_g_per_cm3": 8.24, "formation_energy_eV_per_atom": -2.244, "band_gap_eV": 2.88, "least_direct_gap_eV": 3.16, "magnetic_order_without_4f_moments": "none"}, "notes_on_the_results": {"notes": ["Relaxed ErBiW₂O₉: space group Pnma, 52 atoms in the primitive cell, 13.77 Å³ per atom, 8.24 g/cm³", "Neighbours: Er has 7 O at 2.23 to 2.38 Å [2 more O at 3.04 Å]. Bi has 6 O (2 at 2.25, 2 at 2.39 and 2 at 2.60 Å). W1 has 5 O (4 at 1.78 to 1.82 and 1 at 2.17 Å) [WO₅ trigonal bipyramid]. W2 has 6 O (3 at 1.80 to 1.81 and 3 at 2.09 to 2.16 Å) [WO₆ octahedron, uneven bonds, angles 77 to 104°]. O1 and O5 have 1 W at 1.78 to 1.80 Å and 1 Er at 2.23 to 2.27 Å. O2 and O3 have 2 W (1 at 1.79 to 1.81 and 1 at 2.16 to 2.17 Å) (169 to 173° apart). O4 has 1 W at 2.09 Å and 3 Bi (1 at 2.25, 1 at 2.39 and 1 at 2.60 Å). O6 has 1 W at 1.82 Å and 2 Er at 2.35 and 2.38 Å. The shortest Bi–W distance is 3.47 Å, Er–W 3.54 Å, Bi–Bi 3.78 Å, Er–Er 3.95 Å and W–W 3.95 Å.", "Formation energy: −2.244 eV per atom, from hcp Er (space group P6_3/mmc), rhombohedral Bi (space group R-3m), bcc W (space group Im-3m) and O₂ molecules.", "Magnetism: no moments survive from a start with parallel spins. Er's 4f moment is left out, since its 4f electrons are held in the core.", "Band gap (revPBE+D3): 2.88 eV, indirect, from the zone-boundary point k = (0, 0.5, 0.5) to Γ. The least direct gap is 3.16 eV, at a point near k = (0, 0.22, 0). Spin–orbit coupling, which is left out, may narrow this gap. In our tests on 266 insulators with bismuth, pooled over methods from PBE and r²SCAN to hybrids and G₀W₀, it took 0.45 eV off the gap in the median, and up to 1.7. Here k is in the reciprocal axes of the conventional cell."]}, "run_times": {"this_calculation": ["The learned potential PET-OMat, first guess at the structure, which DFT may not use (52 atoms): 13 s on 4 vCPUs (AMD EPYC).", "Our DFT code, revPBE+D3 single point, 2 runs (52 atoms): 35 s (60 k-points) and 37 s (20 k-points, spin-polarised) on 16 vCPUs (AMD EPYC).", "Our DFT code, revPBE+D3 relaxation (52 atoms, 20 k-points, 19 steps): 6.5 min on 16 vCPUs (AMD EPYC).", "Our DFT code, revPBE+D3 single point with band energies, 3 runs (52 atoms, 20 k-points): from 34 s (bands at 24 k-points) to 79 s (bands at 43 k-points) on 16 vCPUs (AMD EPYC), summing to 3.0 min.", "s-dftd3, D3 dispersion energies at several volumes (52 atoms): 1 s on 4 vCPUs (AMD EPYC).", "Together these used 2.9 vCPU-hours."]}}